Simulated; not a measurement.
{"step": "W(CH3)Cl5* + H* → WCl5* + CH4*", "face": "W(110)", "about": "Part of a network of reactions for the thermal atomic layer deposition of W on itself. The slab was cut from the crystal at rev-vdW-DF2's lattice (a = 3.172 Å), and is 6.7 Å thick, with its lowest 50% of atoms held. In rev-vdW-DF2's tests of this slab with Cl, CO and an adatom, a finer k-mesh than the energies' moved an energy of adsorption by up to 0.04 eV (2.1%), a wider cell (where the site was the same) by 0.010 eV (0.5%), and more held layers by 0.02 eV (0.8%), where the percentages are of those energies' mean size.", "method": "Plane-wave PAW DFT in our DFT code. rev-vdW-DF2 made the structures and vibrations, from starts that learned potentials proposed, and r²SCAN+rVV10, optB88-vdW and RPBE are single points on those structures. optB88-vdW is close kin to rev-vdW-DF2, so their agreement shows little, and RPBE has no dispersion, so it binds large fragments too weakly. A star marks what is adsorbed. Each fragment is alone in its cell on a clean face, where a film that grows is crowded and rough. Energies are electronic, with no zero-point energy unless they say so. The slab is W64, with its lowest 32 atoms held, in a cell of 1.14 nm² by 25 Å, with a dipole correction. Its k-mesh is 3×3 for structures and 3×3 for energies, which are extrapolated from a Gaussian smearing of 0.2 eV. Each energy had a search for lower electronic states. rev-vdW-DF2's also tested for a magnet, and the other methods have spin only where it found one. Wavenumbers are with the slab held still, so by the reduced mass the stretch of a bond to one of its atoms is too low, by up to about half where that atom is much the lighter. Reactants and products are each at their lowest found, and apart, from runs that aren't among those timed here. For a metal complex that any cycle doses, a whole silane, H2, O2, O3 and N2O, that is only among the forms in which it lands from the gas. Atoms count as bonded within 1.22 times the sum of their covalent radii plus 0.1 Å, and hollows of different stacking aren't told apart.", "search": "The learned potential PET-MAD began 36 scans and 80 guesses with the bonds half made, and refined the lowest. Another learned potential climbed from 32 copies of the lowest tops. A second search began from a low pose of W(CH3)Cl5* that DFT had relaxed. DFT tried 2 of the lowest paths, and a lower one may exist. Moves between sites and conformers are taken to be faster than the step. One calculator jumped between all these structures, which is the likely cause of any warning on its trajectory's energy.", "known_errors": ["Against 15 barriers of small molecules on Ru, Rh, Ir and NiAl, derived from measurements (three are those of functionals that match molecular beams, one of them RPBE), the mean absolute error was 0.41 eV (46% of the mean size) in rev-vdW-DF2, 0.50 (55%) in r²SCAN+rVV10, 0.35 (39%) in optB88-vdW and 0.16 (18%) in RPBE. On average rev-vdW-DF2 put the 7 from the gas 0.56 eV (77%) too low, the 5 splittings on the surface 0.29 eV (31%) too low and the 3 recombinations 0.28 eV (22%) too high. In rev-vdW-DF2, 29 differences between them of over 0.2 eV (0.87 on average) were 58% off, and 86% had the right sign. So rev-vdW-DF2 missed our pass mark (0.2 eV and 25%, with differences under 50% off and 85% right in sign). RPBE met it. Trends between faces are barely tested. No measured case had a halogen, a precursor or a large ligand, or was on Mo or a silicide.", "In all 26 whole reactions that were checked against tabulated enthalpies (of metal halides, carbonyls and RuO₄), all four methods put the way from the gaseous precursor to the film too far uphill, by a mean 1.6 to 1.9 eV a molecule (47% to 57% of the mean size). Their spread doesn't show this error, and how it's shared among the steps is unknown.", "A random 162 steps were searched again on PET-MAD alone, about three times as hard and from another seed. In rev-vdW-DF2 its top was over 0.1 eV lower (about 14% of a typical barrier) in 24, and that much higher in 11. Only 10 of the lower ones were converged saddles that lead to the products, and those were at most 0.5 eV lower.", "As a test of the program alone, VASP made r²SCAN+rVV10 single points on the same structures for 1099 steps of smaller fragments without spin. Its barriers differed from our DFT code's by a mean 0.004 eV (0.6% of their mean size), and by at most 0.03."], "outcome": "On the lowest proposed path DFT couldn't converge this step's saddle, so the barrier is only an estimate, which may be too high or too low. The top is no stationary point: DFT relaxed it with its reacting coordinates held where PET-MAD's path was highest, and with springs on any other bond within the adsorbate that was about to part. ", "reaction_energy_eV": {"rev-vdW-DF2": -2.44, "r²SCAN+rVV10": -2.38, "optB88-vdW": -2.41, "RPBE": -2.62, "range": "0.24 eV, 10% of their mean size (0.06 eV without RPBE)", "signs": "agree"}, "in_rev-vdW-DF2": {"apart": {"W(CH3)Cl5*": "W to 1 W; C to 1 W; H to 1 W; Cl to 2 W (×2); Cl to 1 W", "H*": "H to 3 W", "WCl5*": "W to 4 W; Cl to 1 W (×2); Cl to 2 W (×2)", "CH4*": "no bond to the slab"}, "at_the_top": {"bonds_to_the_slab_Å": {"Cl6–W(s)": [2.52, 2.6, 2.67], "Cl7–W(s)": [2.47], "Cl10–W(s)": [2.47], "H11–W(s)": [1.89, 2.01, 2.02]}, "own_bonds_Å": {"W1–C2": 2.14, "W1–Cl6": 2.84, "W1–Cl7": 2.38, "W1–Cl8": 2.25, "W1–Cl9": 2.29, "W1–Cl10": 2.52}, "bader_charge_e": -1.61, "bader_charges_e": {"W1": 1.81, "C2": -0.37, "Cl6": -0.62, "Cl7": -0.56, "Cl8": -0.43, "Cl9": -0.48, "Cl10": -0.58}, "work_function_eV": {"clean": 5.02, "with_it": 5.17}, "d_band_centre_of_the_bonded_atoms_when_clean_eV": 0.0, "moment_of_the_cell_μB": 1.43, "largest_move_of_a_slab_atom_Å": 0.11, "structure_Å": "W1 0.00 0.00 3.82; C2 -0.80 1.98 3.92; H3 -0.15 2.75 3.50; H4 -0.83 2.09 5.02; H5 -1.83 2.10 3.55; Cl6 -2.16 -0.17 1.99; Cl7 0.40 -1.97 2.54; Cl8 1.49 -0.02 5.51; Cl9 -1.65 -0.93 5.12; Cl10 1.96 0.96 2.56; H11 -0.22 2.46 0.98; W(s) -2.43 -1.85 0.01; W(s) -3.41 0.82 0.03; W(s) -0.59 0.72 0.02; W(s) 0.36 -1.87 0.07; W(s) 2.16 0.75 0.10; W(s) -1.53 3.38 -0.02; W(s) 1.26 3.39 -0.01"}}, "notes": ["In RPBE the top lies below the reactants or the products, so the barrier is only the rise to the higher of those."], "run_times": ["a search for a fragment's poses with the learned potential PET-MAD (74 atoms): 671 s on 16 vCPUs (Intel Xeon).", "a search for a step's saddles with the learned potential PET-MAD, 2 runs (75 atoms): 1,644 to 2,644 s each on 16 vCPUs (AMD EPYC, Intel Xeon).", "rev-vdW-DF2 search for a saddle and its ends in our DFT code, with the learned potential PET-MAD choosing the steps, 2 runs (75 atoms): 8,248 to 15,978 s each on 16 vCPUs (AMD EPYC, Intel Xeon).", "rev-vdW-DF2 relaxation of a slab in our DFT code (64 atoms): 78 s on 16 vCPUs (Intel Xeon).", "rev-vdW-DF2 single point on a slab in our DFT code, with a search for lower electronic states, 3 runs (64 to 75 atoms): 122 to 1,022 s each on 16 vCPUs (AMD EPYC, Intel Xeon).", "r²SCAN+rVV10 single point on a slab in our DFT code, with a search for lower electronic states, 2 runs (64 to 75 atoms): 151 to 701 s each on 16 vCPUs (AMD EPYC, Intel Xeon).", "optB88-vdW single point on a slab in our DFT code, with a search for lower electronic states, 2 runs (64 to 75 atoms): 45 to 303 s each on 16 vCPUs (AMD EPYC, Intel Xeon).", "RPBE single point on a slab in our DFT code, with a search for lower electronic states, 2 runs (64 to 75 atoms): 29 to 428 s each on 16 vCPUs (AMD EPYC, Intel Xeon).", "searches for saddles and their ends with a learned potential, and not DFT (75 atoms): 41 s on one shared H100.", "rev-vdW-DF2 force constants of an adsorbate by finite differences in our DFT code, 2 runs (75 atoms): 2,268 to 3,515 s each on 16 vCPUs (AMD EPYC, Intel Xeon)."]}